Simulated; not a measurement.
{"formula": "RuVSe4", "space_group": "P1", "property": "relaxed structure and formation energy", "method": {"name": "r²SCAN+rVV10", "program": "dft", "known_error": "On layered crystals in our tests, it missed measured formation enthalpies by 0.08 eV per atom and volumes by 1.9% on average. Its competing phases and elements may have used any of our builds. Put on one zero, their energies agreed within 0.13 meV per atom in nine of ten, but about one magnetic run in fifty ended in another state."}, "notes": ["The hull is built from a list of measured and predicted phases of these elements, in the same method. Most of those were relaxed by a learned potential and then loosely by DFT, which in a few left the potential's cell as it was.", "In our tests the cohesive energies of 22 transition metals missed by 0.4 eV per atom on average, and a compound carries its elements' errors in proportion.", "The states at the Fermi level are averaged over about 0.1 eV.", "A label such as Ru1 counts that element's sites, in the structure's order.", "The formation energy is relative to hcp Ru, bcc V and trigonal Se.", "Our list of phases has no other structure of this formula, so none was compared."], "caution": "Some of these results are doubtful; see the notes after them.", "structure": {"cell": {"a": 5.867, "b": 6.633, "c": 6.88, "alpha": 104.23, "beta": 110.77, "gamma": 90.05}, "sites": [["Ru", "1a", 0, 0, 0], ["Ru", "1a", 0.0008, 0.5652, 0.0039], ["V", "1a", 0.4036, 0.2864, 0.0184], ["V", "1a", 0.4043, 0.7865, 0.018], ["Se", "1a", 0.0108, 0.2194, 0.7494], ["Se", "1a", 0.023, 0.7068, 0.7169], ["Se", "1a", 0.4109, 0.1045, 0.2868], ["Se", "1a", 0.4131, 0.606, 0.2882], ["Se", "1a", 0.5398, 0.9761, 0.7996], ["Se", "1a", 0.5416, 0.4862, 0.8012], ["Se", "1a", 0.8735, 0.8453, 0.2394], ["Se", "1a", 0.8816, 0.3324, 0.2032]], "relaxed_in": "r²SCAN+rVV10", "before_relaxation": {"source": "a calculated one from the Alexandria database", "space_group": "Cm", "cell": {"a": 14.159, "b": 3.31, "c": 5.87, "beta": 101.41}, "sites": [["Ru", "2a", 0, 0, 0], ["V", "2a", 0.4905, 0, 0.6016], ["Se", "2a", 0.0921, 0, 0.4202], ["Se", "2a", 0.3979, 0, 0.1751], ["Se", "2a", 0.6231, 0, 0.9282], ["Se", "2a", 0.8681, 0, 0.6505]]}}, "values": {"formation_energy_eV_per_atom": -0.658, "energy_above_hull_meV_per_atom": 46, "cohesive_energy_eV_per_atom": 4.4, "band_gap_eV": 0.0, "states_at_fermi_level_per_eV_per_atom": 0.15, "unenhanced_sommerfeld_coefficient_mJ_per_K2_per_mol_of_atoms": 0.36, "density_g_per_cm3": 6.43, "volume_Å3_per_atom": 20.13, "magnetic_order": "none", "dimensions_of_bonding": 2, "is_polar": true, "nearest_neighbours_Å": {"V–Se": 2.35, "Ru–Se": 2.43}, "neighbours": {"Ru1 and Ru2": "6 Se at 2.43 to 2.54 Å, 2 V at 2.74 to 2.99 Å and 1 Ru at 2.89 Å [RuSe₆ octahedron, angles 77 to 110°]", "V1 and V2": "6 Se at 2.35 to 2.62 Å and 2 Ru at 2.74 to 2.99 Å [VSe₆ octahedron, uneven bonds, angles 76 to 112°]", "Se1, Se2, Se7 and Se8": "1 V at 2.35 to 2.62 Å and 2 Ru at 2.43 to 2.54 Å", "Se3, Se4, Se5 and Se6": "2 V at 2.43 to 2.54 Å and 1 Ru at 2.48 to 2.54 Å"}, "shortest_distances_of_other_pairs_Å": {"V–V": 3.31}, "lowest_mixture_of_other_formulas": [{"formula": "RuSe2", "space_group": "Pa-3", "share_of_atoms": 0.5, "formation_energy_eV_per_atom": -0.55, "structure_is_from": "the Materials Project"}, {"formula": "V5Se8", "space_group": "C2/m", "share_of_atoms": 0.374, "formation_energy_eV_per_atom": -0.987, "structure_is_from": "the Materials Project"}, {"formula": "V2Se9", "space_group": "C2/c", "share_of_atoms": 0.126, "formation_energy_eV_per_atom": -0.471, "structure_is_from": "the Materials Project"}], "energy_above_that_mixture_meV_per_atom": 46}, "notes_on_the_results": {"notes": ["A learned potential took the first steps in at least one of the crystal's relaxations, and DFT finished the one that gave this structure. No distortion of lower symmetry was looked for, except any that an order of spins or orbitals brings, so the crystal may be unstable against one.", "The crystal's relaxation began in space group Cm with 6 atoms in the primitive cell, and didn't keep that symmetry.", "Through its 6 Se, each Ru shares edges with 2 Ru and 4 V. Through its 6 Se, each V shares edges with 4 Ru and 2 V.", "The strongest bonds, judged by their lengths, form layers, and the shortest contact between those is Se–Se at 3.44 Å.", "No lower state came from starting with parallel or opposed spins.", "It has no gap, as the valence and conduction bands overlap, by at least 0.21 eV."]}, "run_times": {"relaxation_and_ground_state": ["The learned potential PET-OMat, first guess at the structure, which DFT may not use (6 atoms): 10 s on 4 vCPUs (Intel Xeon).", "r²SCAN+rVV10 single point, 4 runs (6 atoms): from 16 s (392 k-points, light settings) to 20 s (80 k-points, spin-polarised) on 4 vCPUs (AMD EPYC), summing to 70 s.", "r²SCAN+rVV10 single point, 36 runs (spin-polarised, light settings): from 9 s (6 atoms, 432 k-points) to 89 s (24 atoms, 120 k-points) on 16 vCPUs (AMD EPYC), summing to 13 min.", "r²SCAN+rVV10 relaxation, 16 runs: from 10 s (6 atoms, 135 k-points, spin-polarised, 2 steps) to 6.6 min (24 atoms, 96 k-points, spin-polarised, 15 steps) on 16 vCPUs (AMD EPYC), summing to 22 min.", "r²SCAN+rVV10 relaxation, 2 runs (2 steps): 2.0 min (12 atoms, 392 k-points) and 4.4 min (24 atoms, 196 k-points) on 16 vCPUs (Intel Xeon).", "r²SCAN+rVV10 relaxation (12 atoms, 180 k-points, 6 steps): 5.8 min on 4 vCPUs (Intel Xeon).", "r²SCAN+rVV10 single point, 9 runs (12 atoms): from 74 s (240 k-points, light settings) to 8.3 min (210 k-points, spin-polarised, light settings) on 4 vCPUs (Intel Xeon), summing to 33 min.", "r²SCAN+rVV10 single point, 8 runs (24 atoms, spin-polarised, light settings): from 1.8 min to 5.6 min (both of those: 108 k-points) on 16 vCPUs (Intel Xeon), summing to 29 min.", "r²SCAN+rVV10 single point with band energies (12 atoms, 210 k-points, bands at 499 k-points): 54 s on 16 vCPUs (Intel Xeon).", "r²SCAN+rVV10 single point with band energies (12 atoms, 210 k-points, bands at 37 k-points): 3.5 min on 4 vCPUs (Intel Xeon).", "Together these used 22 vCPU-hours."]}}